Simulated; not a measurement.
{"formula": "Zn2InGa3", "space_group": "C2/m", "property": "relaxed structure and formation energy", "method": {"name": "r²SCAN", "program": "dft", "known_error": "On alloys and other crystals with few anions or none in our tests, it missed measured formation enthalpies by 0.05 eV per atom and volumes by 1.5% on average. Its competing phases and elements may have used any of our builds. Put on one zero, their energies agreed within 0.13 meV per atom in nine of ten, but about one magnetic run in fifty ended in another state."}, "notes": ["The hull is built from a list of measured and predicted phases of these elements, in the same method. Most of those were relaxed by a learned potential and then loosely by DFT, which in a few left the potential's cell as it was.", "The states at the Fermi level are averaged over about 0.1 eV.", "A label such as Zn1 counts that element's sites, in the structure's order.", "The formation energy is relative to hcp Zn, tetragonal In and α-Ga.", "Our list of phases has no other structure of this formula, so none was compared."], "caution": "Some of these results are doubtful; see the notes after them.", "structure": {"cell": {"a": 13.114, "b": 4.201, "c": 9.239, "beta": 112.1}, "sites": [["Zn", "4i", -0.0056, 0, 0.3635], ["Zn", "4i", 0.357, 0, 0.9242], ["In", "4i", 0.3616, 0, 0.4397], ["Ga", "4i", 0.1478, 0, 0.2391], ["Ga", "4i", 0.1617, 0, 0.9227], ["Ga", "4i", 0.502, 0, 0.2077]], "relaxed_in": "r²SCAN", "before_relaxation": {"source": "a calculated one from the Alexandria database", "space_group": "C2/m", "cell": {"a": 12.521, "b": 4.07, "c": 9.905, "beta": 105.42}, "sites": [["Zn", "4i", 0.0047, 0, 0.3767], ["Zn", "4i", 0.382, 0, 0.9603], ["In", "4i", 0.3461, 0, 0.4531], ["Ga", "4i", 0.1601, 0, 0.2163], ["Ga", "4i", 0.1656, 0, 0.8737], ["Ga", "4i", 0.4977, 0, 0.2182]]}}, "values": {"formation_energy_eV_per_atom": 0.059, "energy_above_hull_meV_per_atom": 62, "cohesive_energy_eV_per_atom": 2.25, "band_gap_eV": 0.0, "states_at_fermi_level_per_eV_per_atom": 0.29, "unenhanced_sommerfeld_coefficient_mJ_per_K2_per_mol_of_atoms": 0.68, "density_g_per_cm3": 6.41, "volume_Å3_per_atom": 19.65, "magnetic_order": "none", "dimensions_of_bonding": 3, "is_polar": false, "nearest_neighbours_Å": {"Zn–Zn": 2.47, "Zn–Ga": 2.56, "In–Ga": 2.72}, "neighbours": {"Zn1": "1 Zn at 2.47 Å, 4 Ga (2 at 2.57 and 2 at 2.67 Å) and 4 In (2 at 2.95 and 2 at 2.98 Å)", "Zn2": "7 Ga at 2.56 to 2.60 Å", "In": "3 Ga (1 at 2.72, 1 at 3.07 and 1 at 3.31 Å) and 4 Zn (2 at 2.95 and 2 at 2.98 Å)", "Ga1": "3 Zn (2 at 2.57 and 1 at 2.67 Å), 1 In at 2.72 Å and 3 Ga (2 at 2.78 and 1 at 3.00 Å)", "Ga2": "4 Zn (1 at 2.56, 2 at 2.60 and 1 at 2.67 Å) and 5 Ga (2 at 2.92, 1 at 3.00 and 2 at 3.05 Å)", "Ga3": "4 Zn (3 at 2.57 and 1 at 2.59 Å), 4 Ga (2 at 2.78 and 2 at 2.92 Å) and 2 In at 3.07 and 3.31 Å"}, "shortest_distances_of_other_pairs_Å": {"In–In": 3.37}, "lowest_mixture_of_other_formulas": [{"formula": "Ga", "share_of_atoms": 0.5}, {"formula": "ZnIn2", "space_group": "Fm-3m", "share_of_atoms": 0.25, "formation_energy_eV_per_atom": -0.011, "structure_is_from": "Alexandria"}, {"formula": "Zn", "share_of_atoms": 0.25}], "energy_above_that_mixture_meV_per_atom": 62}, "notes_on_the_results": {"notes": ["DFT reaches this structure both by itself and after a learned potential has taken the relaxation's first steps. No distortion of lower symmetry was looked for, except any that an order of spins or orbitals brings, so the crystal may be unstable against one.", "The crystal's relaxation moved far from the starting structure.", "No lower state came from starting with parallel spins.", "Its electrons could fill whole bands, but these overlap the next by at least 1.56 eV."]}, "run_times": {"relaxation_and_ground_state": ["The learned potential PET-MAD, first guess at the structure, which DFT may not use (12 atoms): 12 s on 4 vCPUs (Intel Xeon).", "r²SCAN single point, 3 runs (12 atoms): from 14 s (36 k-points, spin-polarised) to 20 s (48 k-points, spin-polarised) on 4 vCPUs (AMD EPYC), summing to 49 s.", "r²SCAN single point, 3 runs (12 atoms): from 8 s (144 k-points, spin-polarised, light settings) to 13 s (441 k-points) on 16 vCPUs (AMD EPYC), summing to 29 s.", "r²SCAN relaxation, 4 runs (12 atoms): from 11 s (81 k-points, 2 steps) to 39 s (441 k-points, 8 steps) on 16 vCPUs, summing to 82 s.", "r²SCAN single point with band energies (12 atoms, 225 k-points, bands at 282 k-points): 25 s on 16 vCPUs (AMD EPYC).", "Together these used 40 vCPU-minutes."]}}